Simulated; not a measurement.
{"formula": "Cu2In2SiS6", "space_group": "Cc", "property": "electronic permittivity and Born charges", "method": {"name": "HSE06 perturbation theory, with the ions held, on the structure from r²SCAN", "program": "dft", "known_error": "In our tests of HSE06 on 19 crystals without moments, the electronic permittivity was typically 2% from the measured one, and at worst 35% too low."}, "notes": ["The indices and the reflectance, at normal incidence, hold well below the gap and above the vibrations, and the polarisability is by Clausius and Mossotti's relation. A single permittivity is a mean over directions, and the single index and the reflectance follow from the mean electronic permittivity. The principal indices are listed lowest first, and the birefringence is their spread.", "Tensors have x along a and y in the plane of a and b, and a Born tensor is that of the atom at its site's listed position, with a row for each direction of the field. An element's sites are numbered in the structure's order.", "The structure's stability wasn't tested in HSE06.", "The remaining notes are on the crystal's structure and ground state.", "r²SCAN puts Cu's and Ag's filled d levels too high, so such a compound's gap is typically 0.6 to 1.1 eV too narrow, and can close."], "caution": "Some of these results are doubtful; see the notes after them.", "structure": {"cell": {"a": 11.919, "b": 6.812, "c": 12.011, "beta": 110.34}, "sites": [["Cu", "4a", 0, 0.1156, 0], ["Cu", "4a", 0.2008, 0.2714, 0.6548], ["In", "4a", 0.0167, 0.3814, 0.3053], ["In", "4a", 0.3416, 0.0711, 0.9984], ["Si", "4a", 0.267, 0.2407, 0.2401], ["S", "4a", 0.0196, 0.2276, 0.4967], ["S", "4a", 0.1906, 0.2607, 0.0536], ["S", "4a", 0.1947, 0.0119, 0.7912], ["S", "4a", 0.2143, 0.5, 0.3048], ["S", "4a", 0.3824, 0.2496, 0.6087], ["S", "4a", 0.4546, 0.242, 0.3069]], "relaxed_in": "r²SCAN", "starting_structure": "a calculated one from the Materials Project"}, "values": {"electronic_permittivity": 6.35, "refractive_index": 2.52, "principal_refractive_indices": [2.481, 2.524, 2.552], "birefringence": 0.072, "reflectance_below_the_gap": 0.186, "electronic_polarisability_Å3_per_formula_unit": 35.0, "electronic_permittivity_tensor": [[6.38, 0, -0.04], [0, 6.15, 0], [-0.04, 0, 6.5]], "born_charges_e": [{"site": "Cu1", "mean": 0.94, "tensor": [[0.94, -0.08, -0.03], [-0.13, 0.97, -0.01], [-0.02, -0.05, 0.91]]}, {"site": "Cu2", "mean": 0.95, "tensor": [[1.0, -0.05, 0.01], [-0.12, 0.96, -0.05], [0.01, -0.16, 0.89]]}, {"site": "In1", "mean": 2.97, "tensor": [[3.19, -0.27, -0.2], [-0.31, 2.6, -0.19], [-0.22, 0.05, 3.12]]}, {"site": "In2", "mean": 2.96, "tensor": [[3.07, -0.06, -0.26], [0.14, 2.6, -0.11], [-0.31, -0.21, 3.21]]}, {"site": "Si", "mean": 2.76, "tensor": [[2.61, -0.58, -0.03], [-0.29, 2.8, 0.02], [0.37, -0.54, 2.87]]}, {"site": "S1", "mean": -1.58, "tensor": [[-1.81, 0.29, 0.38], [0.24, -1.26, 0.21], [0.34, 0.13, -1.65]]}, {"site": "S2", "mean": -1.78, "tensor": [[-1.68, 0.37, 0.26], [0.25, -1.23, -0.14], [0.16, -0.04, -2.43]]}, {"site": "S3", "mean": -1.84, "tensor": [[-1.43, -0.02, 0.01], [0.01, -2.08, -0.37], [-0.12, -0.54, -2.01]]}, {"site": "S4", "mean": -1.75, "tensor": [[-2.16, 0.44, 0.32], [0.36, -2.0, -0.25], [0.24, -0.21, -1.1]]}, {"site": "S5", "mean": -1.8, "tensor": [[-1.6, -0.11, -0.04], [-0.08, -1.6, -0.23], [-0.06, -0.18, -2.2]]}, {"site": "S6", "mean": -1.84, "tensor": [[-2.14, 0.6, -0.42], [0.47, -1.77, 0.08], [-0.4, -0.09, -1.61]]}]}, "ground_state": {"method": "r²SCAN", "program": "dft", "energy_above_hull_meV_per_atom": 47, "magnetic_order": "none"}, "notes_on_the_results": {"notes": ["Those differ slightly, which adds to the error of any difference between the runs, and can by itself fail a check.", "The field's k-mesh was a little too coarse. So HSE06's response is corrected by two thirds of the change that r²SCAN shows from that mesh to a converged one, since HSE06's electronic permittivity changed by about that share in our tests. Uncorrected, the mean electronic permittivity is 6.19.", "Where the gap without exact exchange is narrow or closed, as it is here, HSE06's electronic permittivity can be far off."]}, "run_times": {"this_property": ["HSE06 single point (22 atoms, 24 k-points): 49 s on 16 vCPUs (AMD EPYC).", "HSE06 DFPT permittivity and Born charges with their ground state (22 atoms, 24 k-points): 46 min on 32 vCPUs (AMD EPYC).", "r²SCAN DFPT permittivity and Born charges with their ground state (22 atoms, 24 k-points): 3.9 min on 16 vCPUs (AMD EPYC).", "r²SCAN DFPT permittivity and Born charges with their ground state (22 atoms, 98 k-points, further k-points of its own for the field's response): 4.5 min on 16 vCPUs (AMD EPYC).", "Together these used 27 vCPU-hours."]}}